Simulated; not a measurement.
{"formula": "Sr2CaSn8", "space_group": "C2/m", "property": "orbital make-up of the electronic states", "method": {"name": "r²SCAN, with Löwdin's projections of the states", "program": "our DFT code", "known_error": "In our tests on 61 crystals, our DFT code and VASP agreed within 0.05 eV on a centre and 1 point on a share nine times in ten, but another choice of orbitals often changes a share by 10 to 60% of itself, and typically moves a centre by 0.1 eV, or by 0.3 for an early metal's d and 0.7 for a metal's p."}, "notes": ["Our DFT code projects the states on free atoms' orbitals, made orthogonal by Löwdin's method, and our own script averages over energy, so counts and shares are approximate.", "A shell's centre is the mean energy of the middle 80% of its filled states, over all its element's atoms, and its marks are the means around their 10% and 90% points. Its count includes its share of the bonds, so a formally empty shell has one too.", "Energies are from the Fermi level, and states are counted down to −17 eV. A shell may have gaps between its marks, so its centre is a mean and needn't be a level. Weight in a distant band can pull a mark far out, and the centre too.", "Densities of states are of both spins, and are converged to about 5%, except beside narrow peaks and in dips. Those at the Fermi level are averaged over about 0.1 eV, so beside a steep edge they take in its tail.", "The rest of the states lies in shells that aren't named, such as most elements' outer s, or in no orbital, as between the atoms. Most metals' empty p shells aren't projected on, so their neighbours' counts and shares take in part of that weight.", "The empty d shells of Sr and Ca are projected on for the shares, and not for the counts.", "The d shells of Sr and Ca are wide enough to take in part of the neighbours' states, so their weight at the Fermi level can be too high.", "These states are calculated without spin–orbit coupling, which would split Sn 5p.", "The remaining notes are on the crystal's structure and ground state.", "r²SCAN puts grey tin, the reference for Sn, about 0.1 eV per atom too far below white tin, the metal (against the real difference in Mehl et al., arXiv:2010.07168). So a metal's formation energy can be about 0.1 eV too high for each Sn atom, as our fit to measured intermetallics also finds, with a wide scatter. That changes its energy above the hull only where elemental Sn is a competing phase."], "values": {"filled_shells": {"Sn 5s": {"electrons_per_atom": 1.6, "centre_eV": -6.94, "lower_mark_eV": -9.7, "upper_mark_eV": -2.7}, "Sn 5p": {"electrons_per_atom": 2.8, "centre_eV": -2.51, "lower_mark_eV": -7.1, "upper_mark_eV": -0.6}}, "states_at_the_fermi_level_per_eV_per_atom": 0.32, "mean_states_per_eV_per_atom_in_ranges_from_the_fermi_level": {"−1.5 to 0 eV": 0.54, "−0.3 to 0 eV": 0.34, "0 to 0.3 eV": 0.34, "0 to 1.5 eV": 0.42}, "shares_at_the_fermi_level_percent": {"Sn 5p": 68, "Sr 4d": 13, "Sn 5s": 8, "Ca 3d": 7, "the rest": 4}, "states_at_the_fermi_level_per_eV_per_atom_of_its_element": {"Sr 4d": 0.23, "Ca 3d": 0.25, "Sn 5s": 0.034, "Sn 5p": 0.3}}, "structure": {"cell": {"a": 17.251, "b": 6.391, "c": 6.312, "beta": 99.4}, "sites": [["Sr", "4i", 0.3282, 0, 0.1709], ["Ca", "2a", 0, 0, 0], ["Sn", "4i", 0.0869, 0, 0.5978], ["Sn", "4i", 0.4784, 0, 0.7512], ["Sn", "8j", 0.1694, 0.2556, 0.3173]], "relaxed_in": "r²SCAN", "starting_structure": "a calculated one from the Alexandria database"}, "ground_state": {"method": "r²SCAN", "program": "our DFT code", "energy_above_hull_meV_per_atom": 117, "magnetic_order": "none"}, "notes_on_the_results": {"notes": ["Within 1.5 eV of the Fermi level the density of states, per eV and atom and averaged over about 0.1 eV, is highest (0.72) at −1.05 eV. Within 1.5 eV of the Fermi level it is lowest (0.31) at −0.05 eV."]}, "run_times": {"this_property": ["Our DFT code, r²SCAN single point with density of states, 2 runs (11 atoms, 6×6×6 k-mesh, 11×11×11 k-mesh for the density of states): 1.7 to 2.0 min each on 16 vCPUs (Intel Xeon).", "Of these, the runs added for the analysis of the shells (methods run: r²SCAN) used 27 vCPU-minutes.", "Of these, the runs added for the analysis of the Fermi level (methods run: r²SCAN) used 32 vCPU-minutes.", "A calculation may also rest on runs that weren't added for it."]}}